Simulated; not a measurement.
{"formula": "EuY2UN4", "space_group": "P2_1/m", "property": "band gap", "method": {"name": "HSE06, without phonons or spin–orbit coupling", "program": "dft", "known_error": "In our tests HSE06 left no gap in two magnets that are measured to have one of about 1 eV or more."}, "notes": ["The calculation keeps the crystal's symmetry, so it could miss a gap that needs orbitals or charges to order, or atoms to pair.", "The remaining notes are on the crystal's structure and ground state.", "r²SCAN puts Eu's filled 4f levels too high, which narrows the gap of a compound of divalent Eu or closes it, and its volume can be 5% too small.", "DFT can miss strong correlation in the 5f bands of uranium, so the real states at the Fermi level may be quite different.", "r²SCAN can give a metal moments that are too large, or that the real one lacks, and can choose the wrong order."], "caution": "The crystal's structure or ground state is in some doubt; see the notes after the results.", "structure": {"cell": {"a": 6.032, "b": 7.013, "c": 11.612, "beta": 100.51}, "sites": [["Eu", "2e", 0.1244, 0.25, 0.8749], ["Eu", "2e", 0.6262, 0.25, 0.3746], ["Y", "4f", 0.1243, 0.5001, 0.3746], ["Y", "4f", 0.3746, 0.5003, 0.125], ["U", "2e", 0.375, 0.25, 0.6251], ["U", "2e", 0.8758, 0.25, 0.1239], ["N", "2a", 0, 0, 0], ["N", "2d", 0.5, 0, 0.5], ["N", "2e", 0.0351, 0.25, 0.5111], ["N", "2e", 0.2177, 0.25, 0.2396], ["N", "2e", 0.5319, 0.25, 0.0109], ["N", "2e", 0.7163, 0.25, 0.7378], ["N", "4f", 0.2556, 0.0105, 0.7446]], "relaxed_in": "r²SCAN", "starting_structure": "a calculated one, made by putting other elements into a structure from the Materials Project or the Crystallography Open Database and relaxing it with the learned potential PET-OMat"}, "values": {"band_gap_eV": 0.0}, "ground_state": {"method": "r²SCAN", "program": "dft", "energy_above_hull_meV_per_atom": 34, "band_gap_eV": 0.0, "band_gap_with_spin_orbit_eV": 0.0, "magnetic_order": "ferromagnetic"}, "notes_on_the_results": {"notes": ["Neither spin has a gap at the Fermi level in HSE06.", "The remaining notes are on the crystal's structure and ground state.", "The crystal's relaxation began in space group I4/mmm with 8 atoms in the primitive cell, and didn't keep that symmetry.", "A partly filled 5f shell has several states in r²SCAN, and a calculation can end in one that is up to 0.1 eV per atom above the lowest, with another gap and another ranking of the magnetic orders. In our tests, r²SCAN's volumes for metals with moments on uranium ran from 4% too small to 7% too large. An order of the 5f electrons can distort a crystal far more here than it really does: in our tests it strained a cubic one by 3.5%. In our tests against measurement, r²SCAN bound U₂N₃ too strongly, by 0.12 to 0.15 eV per atom, though it had UN's formation energy right.", "The ground state's moments on uranium are the spins alone, without the orbital moments that spin–orbit coupling brings. The real moments on uranium, and their order, may be quite different, and in many such metals they vanish.", "Spin–orbit coupling takes the ground state's density of states at the Fermi level from 0.33 to 0.50 per eV per atom. So large a change may come from a sharp peak, and is then unreliable."]}, "run_times": {"this_property": ["HSE06 single point with band energies, 2 runs (32 atoms, 36 k-points, bands at 12 k-points, spin-polarised): 60 to 64 min each on 32 vCPUs.", "PBEsol+U single point, 3 runs (32 atoms, 6 k-points, spin-polarised): 69 s to 9.8 min each on 4 vCPUs, summing to 13 min.", "PBEsol+U search for the lowest filling of the orbitals (32 atoms, 6 k-points, spin-polarised, light settings): 6.5 min on 4 vCPUs (Intel Xeon).", "Together these used 68 vCPU-hours."]}}